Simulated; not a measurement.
{"formula": "Ba2ScInS5", "space_group": "Cmc2_1", "property": "phonon spectrum", "method": {"name": "harmonic phonons by finite displacements in r²SCAN+rVV10", "program": "The DFT code for the forces and phonopy 4.13 for the interpolation, with our own scripts for the force constants and sums", "known_error": "In our tests of r²SCAN on insulators without moments, the highest optical frequency at Γ, without any longitudinal shift, was typically 1.3% from the measured one (91 crystals) and the entropy at 298 K 1.2% (62), with nine in ten within about 6 and 4%, but one soft polar mode was 30% too low."}, "notes": ["The force constants are from frozen waves at 6 distinct wavevectors, on a superlattice that is at least 8 Å across.", "The LO–TO splitting is from Born charges and ε∞ found by perturbation theory with r²SCAN.", "The optical frequencies at Γ are without the shift of the longitudinal modes.", "On a superlattice under 10 Å across the displacements may be off by 5% or more, since it has few of the long waves on which they rest.", "The sums over the modes are given whether or not the crystal survives to each temperature, and leave out anharmonicity and thermal expansion.", "An instability between the calculated wavevectors could be missed, as could a weak one to a uniform strain.", "The Debye temperature is that of a Debye spectrum with the same mean frequency, and can lie far from the usual one, which rests on the sound waves.", "The dispersion's lines are in the reciprocal axes of the conventional cell, and run from Γ up to the wave that doubles the primitive cell. A point with * is interpolated, which is least sure for the lowest branches, and can make a real mode imaginary. At ζ = 0 the longitudinal modes have their shift for that direction. On a superlattice under 10 Å across, a low mode with * can be off by half or more, as one was in our test of HfVGe.", "Wavevectors q are in the reciprocal axes of the conventional cell. After ≡ comes the shortest equivalent one.", "The remaining notes are on the crystal's structure and ground state.", "The gap in r²SCAN+rVV10 is typically 20 to 30% too narrow, by our tests."], "values": {"has_imaginary_modes": false, "highest_frequency_cm-1": 366, "optical_frequencies_at_gamma_cm-1": [54, 56, 58, 61, 62, 68, 72, 74, 77, 83, 86, 89, 92, 102, 105, 105, 108, 121, 130, 130, 146, 147, 152, 162, 168, 175, 178, 185, 186, 192, 198, 209, 213, 214, 214, 227, 242, 254, 259, 271, 276, 290, 294, 294, 316, 317, 317, 317, 320, 345, 363], "highest_longitudinal_frequency_at_gamma_cm-1": 364, "frequencies_at_zone_boundary_cm-1": {"q = (0, 0, 1/2)": [31, 31, 36, 36, 52, 52, 66, 66, 67, 67, 78, 78, 80, 80, 91, 91, 105, 105, 105, 105, 128, 128, 146, 146, 148, 148, 165, 165, 176, 176, 186, 186, 197, 197, 213, 213, 214, 214, 237, 237, 261, 261, 273, 273, 295, 295, 314, 314, 317, 317, 320, 320, 361, 361], "q = (1, 0, 0) ≡ (0, 1, 0)": [31, 46, 46, 47, 51, 53, 61, 64, 68, 71, 72, 73, 79, 81, 81, 86, 105, 108, 109, 112, 128, 133, 143, 147, 147, 157, 158, 162, 175, 178, 185, 186, 194, 195, 214, 214, 215, 221, 234, 247, 251, 267, 271, 275, 293, 293, 298, 316, 316, 317, 326, 344, 361, 366], "q = (1, 0, 1/2) ≡ (0, 1, 1/2)": [44, 44, 50, 50, 53, 53, 55, 55, 65, 65, 77, 77, 80, 80, 89, 89, 103, 103, 107, 107, 132, 132, 147, 147, 148, 148, 161, 161, 176, 176, 186, 186, 194, 194, 214, 214, 223, 223, 231, 231, 265, 265, 270, 270, 294, 294, 309, 309, 317, 317, 335, 335, 363, 363], "q = (1/2, 1/2, 0)": [59, 61, 67, 67, 72, 75, 77, 80, 81, 84, 88, 91, 96, 103, 109, 111, 118, 123, 138, 139, 151, 152, 156, 156, 173, 174, 189, 189, 190, 190, 201, 204, 208, 209, 212, 212, 221, 223, 231, 233, 251, 253, 261, 262, 282, 285, 288, 289, 310, 311, 328, 337, 346, 359], "q = (1/2, 1/2, 1/2)": [60, 60, 68, 68, 74, 74, 79, 79, 81, 81, 89, 89, 99, 99, 109, 109, 123, 123, 138, 138, 152, 152, 156, 156, 175, 175, 187, 187, 190, 190, 203, 203, 209, 209, 212, 212, 222, 222, 232, 232, 252, 252, 263, 263, 283, 283, 289, 289, 310, 310, 331, 331, 354, 354]}, "dispersion_cm-1": {"(ζ, 0, 0)": {"ζ = 0": [0, 0, 0, 54, 56, 58, 61, 62, 69, 72, 74, 77, 83, 86, 89, 92, 102, 105, 105, 108, 121, 130, 130, 146, 152, 159, 161, 168, 176, 178, 185, 192, 198, 198, 209, 213, 214, 227, 242, 254, 259, 271, 276, 281, 290, 294, 294, 317, 317, 317, 320, 345, 346, 363], "ζ = 1/2*": [59, 61, 66, 69, 70, 73, 79, 80, 84, 85, 87, 90, 98, 101, 110, 111, 118, 123, 138, 138, 151, 152, 156, 156, 174, 174, 188, 189, 191, 191, 201, 204, 207, 209, 212, 214, 221, 223, 230, 232, 251, 253, 262, 262, 283, 285, 288, 289, 310, 311, 328, 337, 346, 359], "ζ = 1": [31, 46, 46, 47, 51, 53, 61, 64, 68, 71, 72, 73, 79, 81, 81, 86, 105, 108, 109, 112, 128, 133, 143, 147, 147, 157, 158, 162, 175, 178, 185, 186, 194, 195, 214, 214, 215, 221, 234, 247, 251, 267, 271, 275, 293, 293, 298, 316, 316, 317, 326, 344, 361, 366]}, "(0, ζ, 0)": {"ζ = 0": [0, 0, 0, 54, 56, 58, 61, 62, 68, 72, 74, 78, 83, 86, 89, 94, 102, 105, 105, 108, 130, 130, 134, 146, 147, 158, 166, 168, 175, 178, 185, 186, 192, 198, 209, 214, 214, 216, 242, 250, 254, 266, 271, 276, 290, 294, 295, 316, 317, 317, 319, 345, 360, 364], "ζ = 1/2*": [22, 25, 35, 48, 57, 58, 60, 62, 65, 72, 74, 74, 80, 82, 88, 96, 102, 105, 107, 109, 129, 134, 137, 146, 147, 156, 163, 165, 175, 178, 185, 186, 193, 196, 214, 214, 214, 216, 239, 248, 251, 268, 271, 274, 292, 293, 297, 316, 317, 318, 322, 344, 361, 365], "ζ = 1": [31, 46, 46, 47, 51, 53, 61, 64, 68, 71, 72, 73, 79, 81, 81, 86, 105, 108, 109, 112, 128, 133, 143, 147, 147, 157, 158, 162, 175, 178, 185, 186, 194, 195, 214, 214, 215, 221, 234, 247, 251, 267, 271, 275, 293, 293, 298, 316, 316, 317, 326, 344, 361, 366]}, "(0, 0, ζ)": {"ζ = 0": [0, 0, 0, 54, 58, 58, 61, 62, 68, 73, 74, 77, 83, 86, 92, 92, 102, 105, 105, 108, 121, 130, 145, 146, 147, 152, 161, 169, 175, 178, 185, 186, 198, 198, 212, 213, 214, 214, 227, 248, 259, 259, 274, 276, 293, 294, 314, 316, 317, 317, 319, 320, 359, 363], "ζ = 1/4*": [16, 19, 27, 45, 49, 62, 64, 65, 68, 71, 74, 76, 82, 84, 90, 92, 103, 105, 105, 107, 124, 129, 146, 146, 147, 151, 163, 168, 175, 177, 185, 186, 197, 198, 212, 213, 214, 214, 230, 245, 259, 260, 273, 275, 294, 295, 313, 316, 316, 317, 320, 320, 360, 363], "ζ = 1/2": [31, 31, 36, 36, 52, 52, 66, 66, 67, 67, 78, 78, 80, 80, 91, 91, 105, 105, 105, 105, 128, 128, 146, 146, 148, 148, 165, 165, 176, 176, 186, 186, 197, 197, 213, 213, 214, 214, 237, 237, 261, 261, 273, 273, 295, 295, 314, 314, 317, 317, 320, 320, 361, 361]}}, "density_of_states": {"bin_width_cm-1": 20, "percent_of_modes": [0, 1, 5, 12, 9, 6, 6, 7, 4, 8, 8, 6, 4, 5, 6, 5, 3, 4, 1]}, "mean_frequency_cm-1": 179, "mean_frequency_by_element_cm-1": {"Ba": 92, "Sc": 198, "In": 126, "S": 220}, "debye_temperature_of_the_mean_frequency_K": 343, "widest_gap_cm-1": 0, "zero_point_energy_meV_per_atom": 33.2, "vibrational_free_energy_meV_per_atom": {"50 K": 33, "100 K": 29, "200 K": 9, "298 K": -20, "600 K": -154, "1000 K": -390}, "vibrational_entropy_J_per_K_mol_atoms": {"50 K": 4.0, "100 K": 11.7, "200 K": 24.5, "298 K": 33.4, "600 K": 50.1, "1000 K": 62.7}, "isochoric_heat_capacity_J_per_K_mol_atoms": {"50 K": 7.3, "100 K": 15.0, "200 K": 21.3, "298 K": 23.2, "600 K": 24.5, "1000 K": 24.8}, "isochoric_specific_heat_at_298_K_J_per_g_K": 0.35, "mean_on_site_force_constant_N_per_m": {"Ba": 80, "Sc": 119, "In": 168, "S": 102}, "rms_displacement_along_one_axis_at_298_K_Å": {"Ba": 0.101, "Sc": 0.096, "In": 0.106, "S": 0.101}, "rms_displacement_along_one_axis_at_0_K_Å": {"Ba": 0.039, "Sc": 0.048, "In": 0.041, "S": 0.054}, "rms_displacement_by_axis_at_298_K_Å": {"Ba": {"a": 0.09, "b": 0.103, "c": 0.107}, "Sc": {"a": 0.095, "b": 0.097, "c": 0.097}, "In": {"a": 0.095, "b": 0.116, "c": 0.106}, "S": {"a": 0.098, "b": 0.104, "c": 0.102}}}, "structure": {"cell": {"a": 4.031, "b": 17.85, "c": 12.78}, "sites": [["Ba", "4a", 0, 0.1171, 0], ["Ba", "4a", 0, 0.1361, 0.3744], ["Sc", "4a", 0, 0.2141, 0.6648], ["In", "4a", 0, 0.4469, 0.2399], ["S", "4a", 0, 0.0554, 0.6285], ["S", "4a", 0, 0.2893, 0.0367], ["S", "4a", 0, 0.3112, 0.3048], ["S", "4a", 0, 0.3511, 0.6832], ["S", "4a", 0, 0.4955, 0.9094]], "relaxed_in": "r²SCAN+rVV10", "starting_structure": "a calculated one from the Alexandria database"}, "ground_state": {"method": "r²SCAN+rVV10", "program": "dft", "energy_above_hull_meV_per_atom": 14, "magnetic_order": "none"}, "notes_on_the_results": {"notes": ["The zone's boundary is listed only where a wave doubles the cell. The softest mode there has 49% of its kinetic energy on Ba, 24% on S and 20% on In, and moves the atoms mostly along b.", "The spectrum has no gap wider than 6 cm⁻¹."]}, "run_times": {"this_property": ["r²SCAN+rVV10 single point, 145 runs: from 11 s (18 atoms, 64 k-points) to 38 s (36 atoms, 32 k-points) on 16 vCPUs, summing to 59 min.", "r²SCAN DFPT permittivity and Born charges with their ground state (18 atoms, 40 k-points, further k-points of its own for the field's response): 39 s on 16 vCPUs (AMD EPYC).", "phonopy, phonon spectrum and thermal properties from given force constants (18 atoms): 5 s on 4 vCPUs (AMD EPYC).", "phonopy, phonon density of states from given force constants (18 atoms): 3 s on 4 vCPUs (AMD EPYC).", "phonopy, phonon dispersion from given force constants (18 atoms): 2 s on 4 vCPUs (AMD EPYC).", "Together these used 16 vCPU-hours."]}}